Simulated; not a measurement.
{"title": "Selective deposition: SiH₂I₂ [diiodosilane] on a layer of the inhibitor SiMe₃(NMe₂) [(dimethylamino)trimethylsilane] on bare W(110)", "layer": {"each_molecule_binds_by": "SiMe₃(NMe₂) → SiC₅H₁₄N* + ½ H₂", "molecules_in_the_full_cell": 3, "molecules_per_nm2": 2.0, "note": "The layer is taken as given here, whether or not it would form and last at a process's temperature."}, "notation": "A star marks what is bound to the surface, and an inhibitor's group is written as its formula in square brackets.", "series": [{"series": "Selective deposition: SiH₂I₂ [diiodosilane] on a layer of SiMe₃(NMe₂) [(dimethylamino)trimethylsilane] on each surface", "what_changes": "the surface"}, {"series": "Selective deposition: each precursor on a layer of SiMe₃(NMe₂) [(dimethylamino)trimethylsilane] on bare W(110)", "what_changes": "the precursor"}, {"series": "Selective deposition: SiH₂I₂ [diiodosilane] on a layer of each inhibitor on bare W(110)", "what_changes": "the inhibitor"}], "method": {"slab": "The slab was cut from the bulk crystal, with 4 atomic layers. The lowest 2 are held at the bulk's places. Its pattern was then repeated in a wider cell. Learned potentials proposed the layer's packing. For this record DFT relaxed all but the 42 held atoms of the slab's 147 (W₈₄Si₃C₁₅H₄₂N₃), in a periodic cell of 12.94 by 12.94 Å at 118° (1.48 nm²) that is 27.5 Å high. Those atoms and that height are the full layer's.", "dft": "Plane-wave PAW DFT, with a cutoff of 510 eV (around which the plane waves fade out), a 2×2 mesh of k-points shifted from Γ by 0.5 and 0.5 of a step, Gaussian smearing of 0.2 eV and a dipole correction. Each gas is one molecule in a box, at the same cutoff. Structures were converged on r²SCAN+rVV10's own forces, to 0.05 eV/Å, or at worst 0.1, unless a doubt says otherwise, by our optimiser, in which a learned potential only chooses the next point. Each energy is then a single point with a search for lower electronic states, magnetic ones included. The values in optB88-vdW and rev-vdW-DF2 are such single points on r²SCAN+rVV10's structures, and not those methods' own minima or saddles.", "search": "The structures were proposed by the potential PET-MAD (PET-MAD-S 1.6, learned from r²SCAN without spin), with D3(BJ) added. For binding, the whole precursor was dropped on the layer from up to 32 starts, and the lowest were briefly annealed with the layer. A reaction's own start counts as bound too, unless the potential's way in to it has a hump that would hinder it. A lower start behind such a hump is noted, or listed as a reaction if it binds by over 1.8 eV. Each search's energies count from the lowest, in DFT, of a few forms of the layer alone, among them any lower one that it had itself made. These reactions were searched, unless a note says otherwise: the sort that is fastest on the clean face and up to two others, at the roomiest places that the layer leaves, and the likeliest of a few sorts of attack on the inhibitor. For each, the precursor was lowered into the layer from up to 32 starts, held with its bonds half made, and annealed. The lowest structures were climbed to saddles, or scanned along those bonds. Where the top was low, the precursor was also drawn back out by stages, to look for a higher point on its way in. DFT then converged the best path's top and its products, but didn't follow the path between them. A saddle has a negative curvature in DFT along the reacting bonds, and may have soft unstable motions besides. Where none was reached, the top is a structure that springs held, without the springs' energy, which can lie above or below the true saddle. Where the way in has a top too, the values are for the one whose free energy at 500 K is estimated to be higher, and each rate takes whichever is higher by its own method and temperature. A second learned potential also annealed some of the best structures, and its structure is used where DFT found that clearly lower. A lower pose or path, or another reaction altogether, may exist.", "states": "All of these are r²SCAN+rVV10's, unless a key names another method. An atom's number is its place in the cell, and a bonded neighbour is any atom within about 1.3 times the sum of the covalent radii, which at a saddle can be a mere contact. Energies count from the surface before the step, with any arriving gas far away. Atoms' moments are Hirshfeld's. The dipole is the whole cell's, and is positive where its positive end is on top. The room above a site is the mean distance to the inhibitors' nearest heavy atom from points 1.5, 3 and 4.5 Å above it, each counted up to 6 Å. Positions are those of the precursor and the atoms that hold it, with the vacuum along +z.", "rates": "Rates are by transition-state theory, from each named method's energies on r²SCAN+rVV10's structures, with a value for each temperature. The spread is the range of the methods' logarithms. rev-vdW-DF2 and optB88-vdW are close kin, so their agreement shows little. Gases are ideal, with their translation, rigid rotation, symmetry number and spin. Vibrations from the clean face are r²SCAN+rVV10's harmonic ones for the same sort of state without the inhibitor, so they leave out any entropy that crowding takes. Estimated vibrations come from a rule of ours, which turns a gas's rigid motions into soft vibrations and is fitted to calculated ones, so their prefactors are only typical ones. On 919 calculated states, most of them outside that fit, it misses the free energy's thermal part by 12% on average (about 13-fold in a rate at 280 °C), and by far more with bulky ligands, so it's shifted to match a like calculated state where there is one. Every site is taken to cover 0.2 nm², to match the calculated one, to ignore its neighbours and to trap each molecule that strikes it while it's empty. Desorption follows from that by detailed balance. “At once” marks a constant over kT/h, about 10¹³ s⁻¹, where this theory fails and no spread is given. A reaction's rate is how fast an unreacted site is converted for good, if that were its only reaction. A product can fall back until its by-product leaves, or until a further step uses it up, which is assumed to take a second. Only the time that a site spends unreacted is counted, so a rate can exceed that step's. A reaction with no barrier, whose product lies below the bound molecule, is taken straight from the gas, with no wait as that molecule, so its rate is an upper limit. The rate includes the wait for a molecule, so it can't exceed the collisions, and methods that all reach that limit may still differ on the barrier. Tunnelling, other conformers and a weakly bound molecule's free gliding are left out, so the spread isn't the whole error. These are single steps on an ideal face, and not rates of growth. An unbonded top on the way in has a loose molecule's estimate, plus 0.14 eV at 500 K, which is the mean excess of six such tops' own vibrations on oxides."}, "known_errors": ["This method's transition states missed our check against measurements: r²SCAN+rVV10 put 18 of 19, mostly of small molecules on silicon and metals, lower against the gas than experiments do, and was off by 0.38 eV on average (76% of their mean size, or 3.7 decades in a rate at 250 °C), and rev-vdW-DF2 by 0.30 eV (59%). A second check judged r²SCAN+rVV10's mean errors by pass marks that we fixed beforehand. Its measurements are mostly of small molecules, and its desorptions mostly of weakly bound ones, near 200 K. The 55 free-energy barriers to desorption from metals were 22% off, mostly too high, which passes, but is no better than guessing one value for all (rev-vdW-DF2 was 30% off, mostly too low, and misses). Without Au and Ag r²SCAN+rVV10's error is 32%, which would miss. The 31 on bare oxides and graphite were 18% off, which passes (rev-vdW-DF2 was 29% off, and misses). The 20 prefactors of desorption were 1.5 decades off, mostly too high, which only just passes, but is no better than guessing one value for all. The 16 free-energy barriers to a first reaction on metals were 26% off, mostly too low, which misses (rev-vdW-DF2 was 26% off, mostly too low, and misses). The 14 free-energy barriers to a layer's decomposition on metals were 51% off, mostly too high, which misses, and is no better than guessing one value for all (rev-vdW-DF2 was 50% off, and misses). The worst was four times too high, in a perfect layer that left its fragments no free site, and 3 more layers gave no value. The 10 chances that a precursor reacts at a collision were 4.2 decades off, too high in 8, which misses, and is no better than guessing one value for all (rev-vdW-DF2 was 4.0 decades off, too high in 8, and misses). About half of those references are our estimates from the dose that saturates a face, whereas the calculation is for its best site. The 12 chances that H₂ or CH₄ reacts at a collision with a metal were 1.6 decades off, too high in 12, which passes (rev-vdW-DF2 was 1.0 decades off, too high in 10, and passes). The 43 full layers' densities were 27% off, which misses. On metals the outcome was right for 42 of 43 molecules that react on heating, and 18 of 27 that leave whole, which misses. Another 5 of its slowest cases hadn't ended. No rate was checked for a precursor of Mo, Ru or Hf, on a native oxide, or for any precursor on a layer.", "The layer is one packing in a small periodic cell, on an ideal slab, and a missing molecule repeats in every cell. A real layer has a range of gaps, and boundaries and dirt, and can spread aside to make room. A co-reactant can also change it, as by hydrolysing a silane's remaining ligands. So these numbers don't say whether a real film grows. No barrier in a layer has been checked against a measurement.", "Forty cases on layers were searched again, from another seed and with twice the effort. In r²SCAN+rVV10, 76 bound states moved by 0.06 eV on average (5% of the binding), and three were lower by 0.2 to 0.9 eV. 126 reactions' tops moved by 0.15 eV (13% of their mean distance from the gas's level): 12 were lower by 0.2 to 1.3 eV, and 14 higher by 0.2 to 1.0. So the fastest rate at 250 °C moved over a hundredfold on 17 of 75 faces. Both searches share their potentials and their rules for sites, and can miss the same path.", "Outside the rates, energies are electronic ones, extrapolated to no smearing, with no zero-point, thermal or entropy terms and no spin–orbit coupling. They hold for this slab and coverage, and the slab's size wasn't varied for this case.", "These are calculated steps on ideal slabs, and no forecast of whether or where a film grows, even where the methods agree. A rule that we built on such steps called 22 of 50 published cases of selective deposition rightly (44%), where always saying “no selectivity” gets 25."], "on_the_full_layer": {"the_layer_alone": {"room_above_the_roomiest_site_Å": 2.4, "work_function_eV": 2.84, "dipole_e_Å": 1.8}, "binding": {"value": {"quantity": "adsorption energy of the whole precursor, which is negative where it binds", "eV": {"r²SCAN+rVV10": -0.43, "optB88-vdW": -0.56, "rev-vdW-DF2": -0.39}, "agreement": "The slab's 3 methods with dispersion agree on the sign, and span 0.17 eV, or 40% of r²SCAN+rVV10's value."}, "held_by": "no bond or hydrogen bond, going by distances", "shortest_distances_Å": {"its Si to an inhibitor's H": 2.82}, "height_of_its_Si_above_the_undisturbed_layer's_highest_heavy_atom_Å": 1.2, "bader_charge_of_the_bound_molecule_e": 0.02}, "reactions": [{"sort": "scission of its Si–I bond", "equation": "SiH₂I₂ → SiH₂I* + I*, where the product has changes beyond this equation (1 H parted from the Si)"}, {"sort": "an attack at the N that anchors the inhibitor, with a ligand going to the face's W", "equation": "[C₅H₁₄NSi]* + SiH₂I₂ → I* + [C₅H₁₄NSi]SiH₂I*", "outcome": "DFT converged a saddle, which in the learned potential leads from the whole precursor to the products. On the way in between the inhibitors, the potential found no hump that lay above both its own top of the reaction and a level 1.1 eV under the gas.", "doubts": ["Some of these results are doubtful; see the notes after them."], "values": [{"quantity": "energy of the saddle, from the layer and the gas apart", "eV": {"r²SCAN+rVV10": 0.19, "optB88-vdW": 0.12, "rev-vdW-DF2": 0.21}, "agreement": "The slab's 3 methods with dispersion agree on the sign, and span 0.09 eV, or 47% of r²SCAN+rVV10's value."}, {"quantity": "barrier, from the bound precursor to the saddle", "eV": {"r²SCAN+rVV10": 0.61, "optB88-vdW": 0.67, "rev-vdW-DF2": 0.6}, "agreement": "The slab's 3 methods with dispersion span 0.07 eV, or 11% of r²SCAN+rVV10's value."}, {"quantity": "reaction energy with all the products on the surface, from the layer and the gas apart", "eV": {"r²SCAN+rVV10": -2.15, "optB88-vdW": -1.98, "rev-vdW-DF2": -1.97}, "agreement": "The slab's 3 methods with dispersion agree on the sign, and span 0.18 eV, or 8% of r²SCAN+rVV10's value."}], "states": [{"state": "the reaction's top", "energy_eV": 0.19, "lengths_Å": {"Si148–N119": 2.19, "Si148–I151": 2.84, "I151–W70": 3.12}, "height_of_its_Si_above_the_undisturbed_layer's_highest_heavy_atom_Å": -0.3, "bonded_neighbours_Å": {"W70": "10 W at 2.62 to 3.16, I151 3.12", "N119": "C120 1.48, C118 1.49, Si106 1.90, Si148 2.19", "Si148": "H149 1.48, H150 1.51, N119 2.19, I152 2.58, I151 2.84", "I151": "W74 2.82, W69 2.89, W70 3.12, Si148 2.84"}, "bader_charges_e": {"W70": 0.0, "N119": -1.45, "Si148": 2.06, "I151": -0.46}, "moments_muB": {"cell": 0.37, "W70": 0.01, "N119": 0.06, "Si148": 0.22, "I151": 0.02}, "work_function_eV": 3.39, "dipole_e_Å": 1.36}, {"state": "the products on the surface", "energy_eV": -2.15, "lengths_Å": {"Si148–N119": 1.7, "Si148–I151": 3.93, "I151–W70": 2.9}, "height_of_its_Si_above_the_undisturbed_layer's_highest_heavy_atom_Å": 0.7, "bonded_neighbours_Å": {"W70": "10 W at 2.67 to 3.16, I151 2.90", "N119": "C118 1.45, C120 1.45, Si148 1.70", "Si148": "H149 1.47, H150 1.48, N119 1.70, I152 2.50", "I151": "W69 2.85, W70 2.90, W74 2.92"}, "bader_charges_e": {"W70": 0.04, "N119": -1.55, "Si148": 2.76, "I151": -0.49}, "work_function_eV": 3.14, "dipole_e_Å": 1.56}], "positions_Å": {"the reaction's top": "W69 4.78 4.89 12.68; W70 4.60 7.69 12.60; W74 7.32 6.08 12.59; Si106 9.22 5.04 16.11; C118 8.58 3.19 18.00; N119 8.13 4.54 17.57; C120 8.32 5.49 18.70; Si148 5.97 4.36 17.20; H149 6.17 3.16 16.36; H150 4.51 4.71 17.08; I151 5.89 6.19 15.02; I152 5.44 3.48 19.56"}, "notes_on_the_results": {"doubts": ["Its product is a neutral SiC₂H₈NI with no bond to the face or the layer, which could desorb. That wasn't calculated, so its rate isn't that of anything's staying, and leaves out any escape before that product falls back.", "Bonds that the equation doesn't show have changed in the products on the surface (Si106–N119 parted), and its energy includes that."]}}], "rates": {"celsius": [250, 400, 550], "gas_pressure_Pa": 10, "log10_collisions_with_a_site_per_second": [4.1, 4.1, 4.0], "the_whole_molecule": {"vibrations": "estimated", "entropy_of_adsorption_J_per_mol_K_at_400_C_and_1_bar": -172, "desorption": {"log10_rate_constant_per_second": {"r²SCAN+rVV10": ["at once", "at once", "at once"], "rev-vdW-DF2": ["at once", "at once", "at once"], "optB88-vdW": [12.9, "at once", "at once"]}}, "log10_share_of_sites_taken_if_it_did_not_react": {"r²SCAN+rVV10": [-10.0, -10.7, -11.1], "rev-vdW-DF2": [-10.3, -10.9, -11.3], "optB88-vdW": [-8.7, -9.7, -10.3], "spread": [1.6, 1.2, 1.0]}}, "reactions": [{"equation": "SiH₂I₂ → SiH₂I* + I*, where the product has changes beyond this equation (1 H parted from the Si)"}, {"equation": "[C₅H₁₄NSi]* + SiH₂I₂ → I* + [C₅H₁₄NSi]SiH₂I*, where the inhibitor's group is in square brackets", "vibrations": "estimated", "over_its_transition_state_from_the_bound_molecule": {"log10_prefactor_per_second_at_400_C": 12.9, "arrhenius_activation_energy_eV_at_400_C": {"r²SCAN+rVV10": 0.68, "rev-vdW-DF2": 0.67, "optB88-vdW": 0.74}, "log10_rate_constant_per_second": {"r²SCAN+rVV10": [6.3, 7.8, 8.7], "rev-vdW-DF2": [6.5, 7.9, 8.8], "optB88-vdW": [5.8, 7.3, 8.4], "spread": [0.7, 0.6, 0.4]}}, "log10_reverse_rate_constant_per_second": {"r²SCAN+rVV10": [-9.8, -4.6, -1.4], "rev-vdW-DF2": [-8.2, -3.4, -0.4], "optB88-vdW": [-7.5, -2.9, 0.1], "spread": [2.3, 1.7, 1.5]}, "log10_chance_that_a_colliding_molecule_reacts_before_it_leaves": {"r²SCAN+rVV10": [-7.8, -7.0, -6.4], "rev-vdW-DF2": [-8.0, -7.1, -6.7], "optB88-vdW": [-7.1, -6.4, -6.3], "spread": [0.9, 0.7, 0.4]}, "log10_rate_per_site_per_second_if_it_were_the_only_reaction": {"r²SCAN+rVV10": [-3.7, -2.9, -2.4], "rev-vdW-DF2": [-3.8, -3.0, -2.6], "optB88-vdW": [-3.0, -2.4, -2.3], "spread": [0.8, 0.6, 0.3]}}]}}, "on_the_layer_with_one_molecule_missing": {"the_layer_alone": {"room_above_the_roomiest_site_Å": 4.3, "work_function_eV": 3.25, "dipole_e_Å": 1.46}, "binding": {"value": {"quantity": "adsorption energy of the whole precursor, which is negative where it binds", "eV": {"r²SCAN+rVV10": -3.59, "optB88-vdW": -3.12, "rev-vdW-DF2": -3.22}, "agreement": "The slab's 3 methods with dispersion agree on the sign, and span 0.47 eV, or 13% of r²SCAN+rVV10's value."}, "held_by": "bonding of its Si to the face's W, bonding of its H to the face's W and bonding of its I to the face's W", "shortest_distances_Å": {"its H to the face's W": 1.85, "its Si to the face's W": 2.45}, "height_of_its_Si_above_the_undisturbed_layer's_highest_heavy_atom_Å": -2.8, "bader_charge_of_the_bound_molecule_e": -0.92}, "reactions": [{"sort": "scission of its Si–I bond", "equation": "SiH₂I₂ → SiH₂I* + I*, where the product has changes beyond this equation (1 more I parted from the Si)", "outcome": "The learned potential found no barrier to the change of bonds, and DFT didn't test that.", "doubts": ["Some of these results are doubtful; see the notes after them."], "values": [{"quantity": "reaction energy with all the products on the surface, from the layer and the gas apart", "eV": {"r²SCAN+rVV10": -5.97, "optB88-vdW": -5.07, "rev-vdW-DF2": -5.29}, "agreement": "The slab's 3 methods with dispersion agree on the sign, and span 0.90 eV, or 15% of r²SCAN+rVV10's value."}], "states": [{"state": "the products on the surface", "energy_eV": -5.97, "lengths_Å": {"Si127–I131": 3.73, "I131–W83": 2.87}, "height_of_its_Si_above_the_undisturbed_layer's_highest_heavy_atom_Å": -3.0, "bonded_neighbours_Å": {"W83": "10 W at 2.70 to 3.17, I131 2.87", "Si127": "H128 1.49, H129 1.72, W68 2.46, W64 2.48, W84 2.58, W69 3.13", "I131": "W84 2.86, W80 2.87, W83 2.87"}, "bader_charges_e": {"W83": 0.03, "Si127": 0.76, "I131": -0.46}, "work_function_eV": 3.14, "dipole_e_Å": 1.57}], "positions_Å": {"the products on the surface": "W64 -3.70 15.29 12.70; W65 -3.85 18.07 12.66; W68 -0.89 13.63 12.64; W69 -1.19 16.40 12.65; W80 -5.98 11.48 12.65; W82 -6.43 16.90 12.62; W83 -3.27 9.83 12.65; W84 -3.46 12.59 12.76; Si127 -2.40 14.19 14.50; H128 -2.39 14.33 15.99; H129 -0.70 13.96 14.43; I130 -4.86 16.64 14.94; I131 -4.38 11.06 14.99"}, "notes_on_the_results": {"doubts": ["Bonds that the equation doesn't show have changed in the products on the surface (Si127–I130 parted), and its energy includes that."]}}, {"sort": "the reaction of a pose as DFT relaxed it", "equation": "SiH₂I₂ → its products* (Si–I parted)", "outcome": "A pose that the learned potential had reached from the gas, with springs keeping the precursor whole, reacted as DFT relaxed it. No barrier before that pose was searched for.", "values": [{"quantity": "reaction energy with all the products on the surface, from the layer and the gas apart", "eV": {"r²SCAN+rVV10": -5.79, "optB88-vdW": -4.98, "rev-vdW-DF2": -5.18}, "agreement": "The slab's 3 methods with dispersion agree on the sign, and span 0.81 eV, or 14% of r²SCAN+rVV10's value."}], "states": [{"state": "the products on the surface", "energy_eV": -5.79, "height_of_its_Si_above_the_undisturbed_layer's_highest_heavy_atom_Å": -3.0, "bonded_neighbours_Å": {"Si127": "H129 1.49, H128 1.82, W81 2.44, W84 2.52, W80 2.56, W64 3.07"}, "bader_charges_e": {"Si127": 0.7}, "work_function_eV": 3.2, "dipole_e_Å": 1.51}]}], "not_searched": ["No further reaction was searched, since in the learned potential the precursor reacts freely with the face itself."], "note_on_the_rates": "The bound precursor hardly leaves at these temperatures, so its metal is taken up however slowly it then reacts.", "rates": {"celsius": [250, 400, 550], "gas_pressure_Pa": 10, "log10_collisions_with_a_site_per_second": [4.1, 4.1, 4.0], "the_whole_molecule": {"vibrations": "estimated", "entropy_of_adsorption_J_per_mol_K_at_400_C_and_1_bar": -180, "desorption": {"log10_prefactor_per_second_at_400_C": 17.3, "arrhenius_activation_energy_eV_at_400_C": {"r²SCAN+rVV10": 3.52, "rev-vdW-DF2": 3.15, "optB88-vdW": 3.06}, "log10_rate_constant_per_second": {"r²SCAN+rVV10": [-16.7, -9.1, -4.3], "rev-vdW-DF2": [-13.1, -6.3, -2.0], "optB88-vdW": [-12.2, -5.6, -1.5], "spread": [4.5, 3.5, 2.8]}}, "log10_share_of_sites_taken_if_it_did_not_react": {"r²SCAN+rVV10": [0.0, 0.0, 0.0], "rev-vdW-DF2": [0.0, 0.0, 0.0], "optB88-vdW": [0.0, 0.0, 0.0], "spread": [0.0, 0.0, 0.0]}}, "reactions": [{"equation": "SiH₂I₂ → SiH₂I* + I*, where the product has changes beyond this equation (1 more I parted from the Si)", "note": "No barrier was found on the path to its product, so its rate is an upper limit.", "vibrations": "from the clean face and estimated", "log10_chance_that_a_colliding_molecule_reacts_before_it_leaves": {"r²SCAN+rVV10": [0.0, 0.0, 0.0], "rev-vdW-DF2": [0.0, 0.0, 0.0], "optB88-vdW": [0.0, 0.0, 0.0], "spread": [0.0, 0.0, 0.0]}, "log10_rate_per_site_per_second_if_it_were_the_only_reaction": {"r²SCAN+rVV10": [4.1, 4.1, 4.0], "rev-vdW-DF2": [4.1, 4.1, 4.0], "optB88-vdW": [4.1, 4.1, 4.0], "spread": [0.0, 0.0, 0.0]}}, {"equation": "SiH₂I₂ → its products* (Si–I parted)", "note": "No barrier was found on the path to its product, so its rate is an upper limit.", "vibrations": "estimated", "log10_rate_per_site_per_second_if_it_were_the_only_reaction": {"r²SCAN+rVV10": [4.1, 4.1, 4.0], "rev-vdW-DF2": [4.1, 4.1, 4.0], "optB88-vdW": [4.1, 4.1, 4.0], "spread": [0.0, 0.0, 0.0]}}]}}, "run_times": ["annealing of the layer with the learned potential PET-MAD and D3(BJ), 2 runs (126 to 147 atoms): 424 to 437 s each on 16 vCPUs (AMD EPYC).", "search for the precursor's poses on the layer with the learned potential PET-MAD and D3(BJ), 2 runs (131 to 152 atoms): 364 to 868 s each on 16 vCPUs (AMD EPYC, Intel Xeon).", "search for the precursor's reaction in the layer with the learned potential PET-MAD and D3(BJ), 3 runs (131 to 152 atoms): 997 to 1,977 s each on 16 vCPUs (Intel Xeon).", "r²SCAN+rVV10 relaxation of a molecule in the DFT code, with the learned potential PET-MAD choosing the steps (5 atoms): 16 s on 8 vCPUs (AMD EPYC).", "r²SCAN+rVV10 single point of a molecule in the DFT code, with a search for lower electronic states (5 atoms): 22 s on 8 vCPUs (AMD EPYC).", "r²SCAN+rVV10 relaxation, with the learned potential PET-MAD choosing the steps, 9 runs (126 to 152 atoms): 56 to 563 s each on 16 vCPUs (AMD EPYC, Intel Xeon).", "anneals by molecular dynamics, and relaxations with a learned potential, and not DFT, 3 runs (131 to 152 atoms): 69 to 148 s each on one shared H100.", "r²SCAN+rVV10 single point, with a search for lower electronic states, 10 runs (126 to 152 atoms): 780 to 3,153 s each on 16 vCPUs (AMD EPYC, Intel Xeon).", "r²SCAN+rVV10 held relaxation, with the learned potential PET-MAD choosing the steps (152 atoms): 229 s on 16 vCPUs (AMD EPYC).", "r²SCAN+rVV10 search for a saddle in the DFT code, with the learned potential PET-MAD choosing the steps, 2 runs (152 atoms): 521 to 2,498 s each on 16 vCPUs (AMD EPYC, Intel Xeon).", "rev-vdW-DF2 single point, with a search for lower electronic states, 9 runs (126 to 152 atoms): 439 to 1,364 s each on 16 vCPUs (AMD EPYC, Intel Xeon).", "optB88-vdW single point, with a search for lower electronic states, 9 runs (126 to 152 atoms): 418 to 1,250 s each on 16 vCPUs (AMD EPYC, Intel Xeon).", "rev-vdW-DF2 single point of a molecule in the DFT code, with a search for lower electronic states (5 atoms): 28 s on 8 vCPUs (AMD EPYC).", "optB88-vdW single point of a molecule in the DFT code, with a search for lower electronic states (5 atoms): 25 s on 8 vCPUs (AMD EPYC).", "rev-vdW-DF2 single point, with a search for lower electronic states (152 atoms): 591 s on 32 vCPUs (Intel Xeon).", "optB88-vdW single point, with a search for lower electronic states (152 atoms): 397 s on 32 vCPUs (AMD EPYC)."]}